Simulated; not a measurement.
{"fragment": "WF", "formula": "WF", "covered_by": "F*, 12 in the cell, or 9.6 a nm²", "face": "tetragonal WSi₂(112)", "about": "Part of a network of reactions for the thermal atomic layer deposition of WSi2 on itself. The slab was cut from the crystal at rev-vdW-DF2's lattice (a = 3.226, c = 7.858 Å), and is 8.4 Å thick, with its lowest 57% of atoms held and Si outermost. In rev-vdW-DF2 it had the lowest surface energy of 19 endings of 9 low-index faces that aren't polar, each in its smallest cell, at chemical potentials midway between those of the film's equilibria with its two neighbouring solids. In rev-vdW-DF2's tests of this slab with Cl, CO and an adatom, a finer k-mesh than the energies' moved an energy of adsorption by up to 0.005 eV (0.3%), a wider cell (where the site was the same) by 0.04 eV (2.4%), and more held layers by 0.09 eV (5.5%), where the percentages are of those energies' mean size. Its outer atoms shift off their symmetric places, in patterns that lie within 0.02 eV a cell of one another. The film is taken to be this form of the crystal, though it may grow in another, or be amorphous.", "method": "Plane-wave PAW DFT in our DFT code. rev-vdW-DF2 made the structures and vibrations, from starts that learned potentials proposed, and r²SCAN+rVV10, optB88-vdW and RPBE are single points on those structures. optB88-vdW is close kin to rev-vdW-DF2, so their agreement shows little. RPBE has no dispersion, so it binds large fragments too weakly, to the slab and to each other. A star marks what is adsorbed. Energies are electronic, with no zero-point energy unless they say so. PET-MAD ran with D3 dispersion. The slab is W24Si60, with its lowest 48 atoms held, in a cell of 1.24 nm² by 25 Å, with a dipole correction. Its k-mesh is 2×2 shifted for structures and 3×3 for energies, which are extrapolated from a Gaussian smearing of 0.2 eV. Each energy had a search for lower electronic states. rev-vdW-DF2's also tested for a magnet, and the other methods have spin only where it found one. In a bond or a structure the slab's atoms are marked (s) and the layer's (l), and z is from the slab's highest atom under the layer alone. Atoms count as bonded within 1.22 times the sum of their covalent radii plus 0.1 Å, and hollows of different stacking aren't told apart. Wavenumbers are with the slab held still, so by the reduced mass the stretch of a bond to one of its atoms is too low, by up to about half where that atom is much the lighter. The layer is held still too, so the stretch of a heavy atom's bond to one of its light atoms can be several times too low. The layer's copies are spectators, and whatever the equation names is added to them. Every structure has that same count, which stay whole on the slab but are arranged anew, and its energy is taken against the layer alone, as its own search arranged it, which needn't be the lowest way. What is added can squeeze the spectators into the rest of a small cell, which can cost more than on a wide face at this coverage. Only a metal atom that is added, bare or in a complex, may bond to spectators, and not if one of its ligands is their like. Any other bond to one counts as another species, and so as another step. Whether such a layer would form, or last at a process's temperature, isn't tested here.", "the_layer_alone_in_rev-vdW-DF2": {"copies_by_their_bonds": {"F to 1 Si": 9, "F to 1 Si and 1 W": 3}, "it_rebuilds_the_face": "It moves atoms of the slab by up to about 1.4 Å."}, "known_errors": ["Against 9 binding energies of H, O and small molecules on Ru, Rh and Ir, derived from measurements, the mean absolute error was 0.33 eV (29% of the mean size) in rev-vdW-DF2, 0.49 (43%) in r²SCAN+rVV10, 0.33 (29%) in optB88-vdW and 0.29 (25%) in RPBE. In rev-vdW-DF2, all of them were too strong. RPBE's error is mostly that of NH₃ and two alkanes, which it binds too weakly or not at all. In rev-vdW-DF2, 7 differences between them of over 0.2 eV (0.61 on average) were 25% off, and 100% had the right sign. So rev-vdW-DF2 missed our pass mark (0.2 eV and 25%, with differences under 50% off and 85% right in sign). Trends between faces are barely tested. No measured case had a halogen, a precursor or a large ligand, or was on Mo or a compound.", "In all 26 whole reactions that were checked against tabulated enthalpies (of metal halides, carbonyls and RuO₄), all four methods put the way from the gaseous precursor to the film too far uphill, by a mean 1.6 to 1.9 eV a molecule (47% to 57% of the mean size). Their spread doesn't show this error, and how it's shared among the steps is unknown.", "That check is of clean faces. Among spectators only two values were checked, water's binding among O on Ru and CO's barrier to burning among O on Rh (with 0.44 of a layer, against the measured 0.5), and the mean absolute error was 0.18 eV (20% of the mean size) in rev-vdW-DF2, 0.33 (37%) in r²SCAN+rVV10, 0.18 (21%) in optB88-vdW and 0.27 (30%) in RPBE. These are too few for a pass.", "A lower arrangement may exist. A fragment that is no step's reactant has seldom had such a start.", "Of 161 random states and tops on covered faces, a search twice as long from another seed found one lower by over 0.1 eV for 29 (18%), by 1.12 eV at most, and only a higher one for 25. It found one for 1 of the 2 that had none.", "In 14 random cases with no spin in the narrower cells, VASP's r²SCAN+rVV10 gave the saddles' heights over their two ends within 0.008 eV of this program's on average (1.0% of their mean size), and 0.04 eV at worst."], "search": "The learned potential PET-MAD relaxed 118 starts, and then 64 changes to the lowest. Some were set aside, as a spectator rose out of contact with the slab (22 starts); one of the slab's atoms left its site (20 starts); it bonded to a spectator (14 starts). Another learned potential relaxed the lowest again. DFT relaxed 2 of the proposed structures.", "reaction": "W(solid) + HF(g) → WF* + 0.5 H2(g)", "its_energy_eV": {"covered": {"rev-vdW-DF2": 0.19, "r²SCAN+rVV10": 0.06, "optB88-vdW": 0.1, "RPBE": 0.38, "range": "0.32 eV, 175% of their mean size (0.13 eV without RPBE)", "signs": "agree"}, "clean": {"rev-vdW-DF2": -0.8, "r²SCAN+rVV10": -0.91, "optB88-vdW": -0.88, "RPBE": -0.83}}, "rise_from_the_clean_face_eV": {"rev-vdW-DF2": 0.99, "r²SCAN+rVV10": 0.97, "optB88-vdW": 0.98, "RPBE": 1.21, "range": "0.24 eV, 23% of their mean size (0.02 eV without RPBE)", "signs": "agree"}, "in_rev-vdW-DF2": {"bonded": "W to 5 Si and 2 W", "bonded_on_the_clean_face": "W to 5 Si and 2 W", "bonds_to_the_slab_Å": {"W1–Si(s)": [2.52, 2.54, 2.56, 2.58, 2.63], "W1–W(s)": [3.0, 3.11]}, "own_bonds_Å": {"W1–F2": 1.86}, "bader_charge_e": 0.14, "bader_charges_e": {"W1": 0.71, "F2": -0.58}, "work_function_eV": {"the_layer_alone": 6.41, "with_it": 6.43}, "wavenumbers_cm-1": "80 118 133 142 164 660", "to_the_nearest_spectators_Å": ["W1–F(l) 3.00", "W1–F(l) 3.25", "W1–F(l) 3.26"], "structure_Å": "W1 0.00 0.00 -0.31; F2 0.07 -0.17 1.54; Si(s) -0.18 -0.05 -2.86; W(s) -0.91 2.37 -2.11; W(s) 2.23 -0.79 -2.16; Si(s) -1.71 -1.64 -1.45; Si(s) 1.48 1.61 -1.56; Si(s) -2.44 0.71 -0.77; Si(s) 0.61 -2.42 -0.77; F(l) 0.87 2.54 1.03; F(l) 0.89 -2.94 0.74; F(l) -2.94 0.93 0.75"}, "notes_on_the_results": {"doubts": ["WF*, with the layer, moves an atom of the slab by about 1.39 Å, so it doesn't simply lie on the face as that was cut."]}, "run_times": ["a search for a fragment's layers with the learned potential PET-MAD (113 atoms): 4,293 s on 16 vCPUs (AMD EPYC).", "anneals by molecular dynamics, and relaxations with a learned potential, and not DFT (96 atoms): 97 s on one shared H100.", "relaxations with a learned potential, and not DFT, 2 runs (96 to 98 atoms): 1 to 3 s each on one shared H100.", "rev-vdW-DF2 relaxation of a slab in our DFT code, 7 runs (96 to 98 atoms): 52 to 148 s each on 16 vCPUs (AMD EPYC, Intel Xeon).", "rev-vdW-DF2 single point on a slab in our DFT code, with a search for lower electronic states, 3 runs (96 to 98 atoms): 30 to 286 s each on 16 vCPUs (AMD EPYC, Intel Xeon).", "a search for a fragment's poses with the learned potential PET-MAD (86 atoms): 208 s on 16 vCPUs (AMD EPYC).", "a search for a fragment's poses among spectators with the learned potential PET-MAD (98 atoms): 1,429 s on 16 vCPUs (AMD EPYC).", "r²SCAN+rVV10 single point on a slab in our DFT code, with a search for lower electronic states, 2 runs (96 to 98 atoms): 102 to 146 s each on 16 vCPUs (AMD EPYC).", "optB88-vdW single point on a slab in our DFT code, with a search for lower electronic states, 2 runs (96 to 98 atoms): 47 to 88 s each on 16 vCPUs (AMD EPYC, Intel Xeon).", "RPBE single point on a slab in our DFT code, with a search for lower electronic states, 2 runs (96 to 98 atoms): 37 to 66 s each on 16 vCPUs (AMD EPYC, Intel Xeon).", "rev-vdW-DF2 force constants of an adsorbate by finite differences in our DFT code (98 atoms): 195 s on 16 vCPUs (Intel Xeon)."]}